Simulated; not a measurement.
{"formula": "CsNaRe2O8", "space_group": "P-3m1", "property": "electric field gradients and quadrupole couplings", "method": {"name": "r²SCAN", "program": "dft", "known_error": "In our tests on 74 crystals, 83 quadrupole couplings of various elements lay typically 10% from the measured ones, and within 25% four times in five, though small ones can be far off."}, "notes": ["The gradients are for atoms at rest. Vzz is the tensor's principal value of largest size. A coupling is the size of eQVzz/h, for the isotope's tabulated quadrupole moment Q (Stone, IAEA, INDC(NDS)-0833, 2021). A site's number counts its element's sites in the structure's order. The gradients are calculated with harder PAW data than usual, which can change the gradients at elements other than Re by about a tenth.", "Spin–orbit coupling is left out, which can move the gradients at and beside Re. In our tests it moved some heavy elements' by next to nothing, and Bi's in Bi₂Se₃ by over half.", "The remaining notes are on the crystal's structure and ground state.", "The gap in r²SCAN is typically 20 to 30% too narrow, by our tests."], "values": {"sites": {"Cs": {"Vzz_1e21_V_per_m2": -9.02, "asymmetry": 0.0, "isotope": "133Cs", "quadrupole_coupling_size_MHz": 0.748, "highest_NQR_line_MHz": 0.16}, "Na": {"Vzz_1e21_V_per_m2": -0.194, "asymmetry": 0.0, "isotope": "23Na", "quadrupole_coupling_size_MHz": 0.487, "highest_NQR_line_MHz": 0.243}, "Re": {"Vzz_1e21_V_per_m2": 5.79, "asymmetry": 0.0, "Vzz_axis": "along c (towards a neighbouring O)", "isotope": "187Re", "quadrupole_coupling_size_MHz": 272, "highest_NQR_line_MHz": 81.5}, "O1": {"Vzz_1e21_V_per_m2": 2.35, "asymmetry": 0.0, "isotope": "17O", "quadrupole_coupling_size_MHz": 1.46, "highest_NQR_line_MHz": 0.437}, "O2": {"Vzz_1e21_V_per_m2": 2.51, "asymmetry": 0.18, "isotope": "17O", "quadrupole_coupling_size_MHz": 1.55, "highest_NQR_line_MHz": 0.463}}}, "structure": {"cell": {"a": 6.044, "c": 8.046}, "sites": [["Cs", "1a", 0, 0, 0], ["Na", "1b", 0, 0, 0.5], ["Re", "2d", "1/3", "2/3", 0.2511], ["O", "2d", "1/3", "2/3", 0.0362], ["O", "6i", 0.1769, 0.8231, 0.3198]], "relaxed_in": "r²SCAN", "starting_structure": "a calculated one from the Alexandria database"}, "ground_state": {"method": "r²SCAN", "program": "dft", "energy_above_hull_meV_per_atom": 14, "magnetic_order": "none"}, "notes_on_the_results": {"notes": ["By Löwdin's projections, Re's d orbitals hold 4.60 electrons, and dxy + dx²−y² − (dxz + dyz)/2 − dz² is +0.01, with z along the axis of Vzz. These counts move charge from anions to cations, so they compare only between sites with like neighbours, and to about 0.03 electron. A positive imbalance makes Vzz more positive, but uneven p orbitals, which aren't counted, often outweigh it."]}, "run_times": {"this_property": ["r²SCAN single point with electric field gradients (12 atoms, 144 k-points, 800 eV cutoff): 41 s on 4 vCPUs (Intel Xeon).", "r²SCAN single point (12 atoms, 144 k-points): 20 s on 4 vCPUs (Intel Xeon).", "Together these used 4.1 vCPU-minutes."]}}